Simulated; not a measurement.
{"formula": "CdBeTe2", "space_group": "P-4m2", "property": "relaxed structure and formation energy", "method": {"name": "r²SCAN+rVV10", "program": "dft"}, "notes": ["A learned potential took the relaxation's first steps, and DFT finished it. No distortion of lower symmetry was looked for, except any that an order of spins or orbitals brings, so the crystal may be unstable against one.", "The values with spin–orbit coupling rest on a further run, with no atom moved. All the others leave it out.", "The hull is built from a list of measured and predicted phases of these elements, in the same method. Most of those were relaxed by a learned potential and then loosely by DFT, which in a few left the potential's cell as it was.", "The formation energy is relative to hcp Cd, hcp Be and trigonal Te.", "The gap in r²SCAN+rVV10 is typically 20 to 30% too narrow, by our tests.", "With spin–orbit coupling a gap in r²SCAN+rVV10 is usually too narrow, so it needn't be nearer the real one than the gap without."], "structure": {"cell": {"a": 4.233, "c": 6.265}, "sites": [["Cd", "1a", 0, 0, 0], ["Be", "1c", 0.5, 0.5, 0.5], ["Te", "2g", 0, 0.5, 0.2901]], "relaxed_in": "r²SCAN+rVV10", "before_relaxation": {"source": "a calculated one from the Open Quantum Materials Database", "space_group": "P-4m2", "cell": {"a": 4.267, "c": 6.323}, "sites": [["Cd", "1a", 0, 0, 0], ["Be", "1c", 0.5, 0.5, 0.5], ["Te", "2g", 0, 0.5, 0.2925]]}}, "values": {"formation_energy_eV_per_atom": -0.432, "energy_above_hull_meV_per_atom": 57, "cohesive_energy_eV_per_atom": 2.99, "band_gap_eV": 1.91, "gap_is_direct": false, "least_direct_gap_eV": 2.12, "density_g_per_cm3": 5.57, "volume_Å3_per_atom": 28.07, "magnetic_order": "none", "formation_energy_with_spin_orbit_eV_per_atom": -0.423, "band_gap_with_spin_orbit_eV": 1.64, "least_direct_gap_with_spin_orbit_eV": 1.86, "dimensions_of_bonding": 3, "is_polar": false, "nearest_neighbours_Å": {"Be–Te": 2.49, "Cd–Te": 2.79}, "neighbours": {"Cd": "4 Te at 2.79 Å [CdTe₄ tetrahedron, angles 99 to 115°]", "Be": "4 Te at 2.49 Å [BeTe₄ tetrahedron, angles 106 to 116°]", "Te": "2 Be at 2.49 Å (116° apart) and 2 Cd at 2.79 Å"}, "lowest_mixture_of_other_formulas": [{"formula": "BeTe", "space_group": "F-43m", "share_of_atoms": 0.5, "formation_energy_eV_per_atom": -0.461, "structure_is_from": "the Materials Project"}, {"formula": "CdTe", "space_group": "F-43m", "share_of_atoms": 0.5, "formation_energy_eV_per_atom": -0.517, "structure_is_from": "the Materials Project"}], "energy_above_that_mixture_meV_per_atom": 57}, "notes_on_the_results": {"notes": ["Through its 4 Te, Cd shares corners with 4 Cd (Cd–Te–Cd 99°) and 8 Be. Through its 4 Te, Be shares corners with 8 Cd and 4 Be (Be–Te–Be 116°).", "Another structure of this formula, one built by analogy in space group I-42d, lies 39 meV per atom below the crystal. That structure has a formation energy of −0.471 eV per atom and 27.7 Å³ per atom, and is listed with 8 atoms in its primitive cell. On its own mesh of k-points, that structure's gap is 2.4 eV in r²SCAN+rVV10.", "No moments survive from a start with parallel spins.", "The band gap is indirect, from Γ to M. The least direct gap lies at Γ."], "on_the_method": {"known_error": "On compounds with a large volume per atom in our tests, it missed measured formation enthalpies by 0.06 eV per atom and volumes by 1.7% on average. Its competing phases and elements may have used any of our builds. Put on one zero, their energies agreed within 0.13 meV per atom in nine of ten, but about one magnetic run in fifty ended in another state."}}, "run_times": {"relaxation_and_ground_state": ["The learned potential PET-MAD, first guess at the structure, which DFT may not use (4 atoms): 10 s on 4 vCPUs (AMD EPYC).", "r²SCAN+rVV10 single point, 3 runs (4 atoms): from 5 s (64 k-points) to 10 s (384 k-points) on 4 vCPUs (AMD EPYC), summing to 24 s.", "r²SCAN+rVV10 relaxation (4 atoms, 96 k-points, 5 steps): 10 s on 4 vCPUs (AMD EPYC).", "r²SCAN+rVV10 single point with band energies, 2 runs (4 atoms, 96 k-points): 7 s (bands at 22 k-points) and 11 s (bands at 78 k-points) on 4 vCPUs (AMD EPYC).", "r²SCAN+rVV10+SOC single point with band energies (4 atoms, 64 k-points, bands at 10 k-points): 11 s on 4 vCPUs (AMD EPYC).", "r²SCAN+rVV10+SOC single point with band energies (4 atoms, 64 k-points, with a search for the band edges over many further k-points): 6 s on 16 vCPUs (AMD EPYC).", "Together these used 6.5 vCPU-minutes."]}}